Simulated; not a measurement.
{"formula": "CuPS3", "space_group": "P4_2/mnm", "property": "phonon spectrum", "method": {"name": "harmonic phonons by finite displacements in r²SCAN", "program": "The DFT code for the forces and phonopy 4.13 for the interpolation, with our own scripts for the force constants and sums", "known_error": "In our tests of r²SCAN on insulators without moments, the highest optical frequency at Γ, without any longitudinal shift, was typically 1.3% from the measured one (91 crystals) and the entropy at 298 K 1.2% (62), with nine in ten within about 6 and 4%, but one soft polar mode was 30% too low."}, "notes": ["The force constants are from frozen waves at 6 distinct wavevectors, on a superlattice that is at least 10 Å across.", "The LO–TO splitting is from Born charges and ε∞ found by perturbation theory with r²SCAN.", "The optical frequencies at Γ are without the shift of the longitudinal modes.", "The sums over the modes are given whether or not the crystal survives to each temperature, and leave out anharmonicity and thermal expansion.", "An instability between the calculated wavevectors could be missed, as could a weak one to a uniform strain.", "The Debye temperature is that of a Debye spectrum with the same mean frequency, and can lie far from the usual one, which rests on the sound waves.", "The dispersion's lines are in the reciprocal axes of the conventional cell, and run from Γ up to the wave that doubles the primitive cell. A point with * is interpolated, which is least sure for the lowest branches, and can make a real mode imaginary. At ζ = 0 the longitudinal modes have their shift for that direction.", "The remaining notes are on the crystal's structure and ground state.", "r²SCAN puts Cu's and Ag's filled d levels too high, so such a compound's gap is typically 0.6 to 1.1 eV too narrow, and can close."], "structure": {"cell": {"a": 5.318, "c": 14.903}, "sites": [["Cu", "4d", 0, 0.5, 0.25], ["P", "4e", 0, 0, 0.0957], ["S", "4f", 0.2089, 0.2089, 0], ["S", "8j", 0.2671, 0.2671, 0.3366]], "relaxed_in": "r²SCAN", "starting_structure": "a calculated one from the Materials Project"}, "values": {"has_imaginary_modes": false, "highest_frequency_cm-1": 591, "optical_frequencies_at_gamma_cm-1": [43, 43, 64, 64, 76, 83, 83, 84, 87, 87, 94, 122, 122, 129, 129, 138, 147, 148, 153, 156, 156, 175, 175, 219, 220, 228, 240, 240, 244, 260, 260, 274, 274, 285, 285, 297, 300, 304, 304, 304, 305, 343, 343, 367, 386, 412, 413, 472, 535, 535, 537, 563, 563, 569, 570, 572, 572], "highest_longitudinal_frequency_at_gamma_cm-1": 591, "frequencies_at_zone_boundary_cm-1": {"Z": [21, 21, 31, 31, 59, 59, 68, 68, 80, 80, 82, 82, 87, 87, 122, 122, 131, 131, 147, 147, 149, 149, 153, 153, 176, 176, 220, 220, 237, 237, 240, 240, 260, 260, 274, 274, 285, 285, 299, 299, 304, 304, 305, 305, 343, 343, 384, 384, 412, 412, 535, 535, 537, 537, 564, 564, 569, 569, 571, 571], "R": [46, 46, 68, 68, 69, 69, 77, 77, 80, 80, 95, 95, 97, 97, 117, 117, 126, 126, 137, 137, 147, 147, 158, 158, 176, 176, 221, 221, 232, 232, 243, 243, 259, 259, 284, 284, 285, 285, 290, 290, 292, 292, 307, 307, 346, 346, 371, 371, 412, 412, 475, 475, 542, 542, 560, 560, 578, 578, 582, 582], "A": [54, 54, 66, 66, 67, 67, 72, 72, 80, 80, 86, 86, 104, 104, 106, 106, 122, 122, 128, 128, 153, 153, 156, 156, 179, 179, 223, 223, 239, 239, 241, 241, 255, 255, 264, 264, 265, 265, 302, 302, 311, 311, 316, 316, 349, 349, 368, 368, 412, 412, 472, 472, 548, 548, 561, 561, 587, 587, 589, 589], "M": [54, 54, 64, 64, 67, 67, 76, 76, 80, 80, 84, 84, 104, 104, 107, 107, 122, 122, 128, 128, 153, 153, 156, 156, 179, 179, 224, 224, 238, 238, 242, 242, 255, 255, 264, 264, 265, 265, 302, 302, 311, 311, 316, 316, 350, 350, 368, 368, 412, 412, 472, 472, 548, 548, 561, 561, 588, 588, 589, 589], "X": [56, 56, 63, 63, 65, 65, 79, 79, 80, 80, 86, 86, 103, 103, 117, 117, 126, 126, 137, 137, 150, 150, 156, 156, 176, 176, 222, 222, 231, 231, 243, 243, 259, 259, 283, 283, 285, 285, 287, 287, 301, 301, 302, 302, 346, 346, 371, 371, 412, 412, 475, 475, 542, 542, 560, 560, 577, 577, 582, 582]}, "dispersion_cm-1": {"(ζ, 0, 0)": {"ζ = 0": [0, 0, 0, 43, 43, 64, 65, 76, 83, 83, 85, 87, 89, 94, 122, 122, 129, 130, 138, 147, 148, 153, 156, 156, 175, 175, 219, 220, 228, 240, 240, 244, 260, 262, 274, 275, 285, 285, 297, 300, 304, 304, 304, 305, 343, 343, 367, 386, 412, 413, 472, 535, 536, 537, 563, 563, 569, 570, 572, 591], "ζ = 1/4*": [35, 38, 50, 51, 60, 65, 66, 75, 82, 83, 85, 87, 94, 103, 119, 121, 128, 128, 142, 142, 144, 153, 156, 157, 175, 176, 220, 220, 228, 239, 241, 242, 260, 260, 276, 277, 284, 286, 295, 296, 302, 302, 302, 303, 344, 345, 367, 380, 411, 413, 470, 505, 539, 540, 561, 566, 569, 574, 578, 588], "ζ = 1/2": [56, 56, 63, 63, 65, 65, 79, 79, 80, 80, 86, 86, 103, 103, 117, 117, 126, 126, 137, 137, 150, 150, 156, 156, 176, 176, 222, 222, 231, 231, 243, 243, 259, 259, 283, 283, 285, 285, 287, 287, 301, 301, 302, 302, 346, 346, 371, 371, 412, 412, 475, 475, 542, 542, 560, 560, 577, 577, 582, 582]}, "(ζ, ζ, 0)": {"ζ = 0": [0, 0, 0, 43, 43, 64, 65, 76, 83, 83, 85, 87, 89, 94, 122, 122, 129, 130, 138, 147, 148, 153, 156, 156, 175, 175, 219, 220, 228, 240, 240, 244, 260, 262, 274, 275, 285, 285, 297, 300, 304, 304, 304, 305, 343, 343, 367, 386, 412, 413, 472, 535, 536, 537, 563, 563, 569, 570, 572, 591], "ζ = 1/4*": [33, 50, 59, 61, 62, 65, 72, 75, 80, 81, 81, 90, 96, 108, 114, 117, 125, 128, 135, 136, 146, 153, 156, 158, 177, 177, 220, 223, 231, 238, 240, 244, 257, 261, 270, 274, 284, 284, 285, 298, 301, 304, 308, 312, 346, 347, 367, 377, 411, 412, 470, 491, 542, 542, 560, 564, 575, 578, 579, 589], "ζ = 1/2": [54, 54, 64, 64, 67, 67, 76, 76, 80, 80, 84, 84, 104, 104, 107, 107, 122, 122, 128, 128, 153, 153, 156, 156, 179, 179, 224, 224, 238, 238, 242, 242, 255, 255, 264, 264, 265, 265, 302, 302, 311, 311, 316, 316, 350, 350, 368, 368, 412, 412, 472, 472, 548, 548, 561, 561, 588, 588, 589, 589]}, "(0, 0, ζ)": {"ζ = 0": [0, 0, 0, 43, 43, 64, 64, 76, 83, 83, 85, 87, 87, 94, 122, 122, 129, 129, 138, 147, 148, 154, 156, 156, 175, 175, 219, 220, 228, 240, 240, 246, 260, 260, 274, 274, 285, 285, 297, 300, 304, 304, 304, 305, 343, 343, 382, 386, 412, 413, 535, 535, 536, 537, 563, 563, 569, 570, 572, 572], "ζ = 1/4*": [13, 13, 31, 38, 38, 66, 66, 77, 83, 83, 83, 83, 87, 87, 122, 122, 130, 130, 142, 147, 147, 153, 155, 155, 176, 176, 219, 220, 230, 240, 240, 243, 260, 260, 274, 274, 285, 285, 298, 299, 304, 304, 305, 305, 343, 343, 382, 385, 412, 413, 535, 535, 536, 537, 564, 564, 569, 570, 572, 572], "ζ = 1/2": [21, 21, 31, 31, 59, 59, 68, 68, 80, 80, 82, 82, 87, 87, 122, 122, 131, 131, 147, 147, 149, 149, 153, 153, 176, 176, 220, 220, 237, 237, 240, 240, 260, 260, 274, 274, 285, 285, 299, 299, 304, 304, 305, 305, 343, 343, 384, 384, 412, 412, 535, 535, 537, 537, 564, 564, 569, 569, 571, 571]}}, "density_of_states": {"bin_width_cm-1": 40, "percent_of_modes": [1, 13, 11, 14, 3, 7, 11, 13, 3, 3, 3, 2, 1, 4, 10]}, "mean_frequency_cm-1": 255, "mean_frequency_by_element_cm-1": {"Cu": 116, "P": 383, "S": 259}, "debye_temperature_of_the_mean_frequency_K": 490, "widest_gap_cm-1": 56, "branch_groups": [{"branches": 24, "range_cm-1": [0, 158], "kinetic_energy_percent": {"S": 48, "Cu": 42, "P": 10}}, {"branches": 2, "range_cm-1": [175, 179], "kinetic_energy_percent": {"S": 57, "P": 31, "Cu": 12}}, {"branches": 6, "range_cm-1": [219, 246], "kinetic_energy_percent": {"S": 80, "Cu": 13}}, {"branches": 12, "range_cm-1": [255, 316], "kinetic_energy_percent": {"S": 84}}, {"branches": 2, "range_cm-1": [343, 349], "kinetic_energy_percent": {"P": 58, "S": 42}}, {"branches": 2, "range_cm-1": [367, 386], "kinetic_energy_percent": {"S": 87, "P": 13}}, {"branches": 2, "range_cm-1": [411, 413], "kinetic_energy_percent": {"S": 100}}, {"branches": 4, "range_cm-1": [469, 548], "kinetic_energy_percent": {"P": 56, "S": 44}}, {"branches": 6, "range_cm-1": [559, 591], "kinetic_energy_percent": {"P": 63, "S": 37}}], "zero_point_energy_meV_per_atom": 47.5, "vibrational_free_energy_meV_per_atom": {"50 K": 47, "100 K": 44, "200 K": 28, "298 K": 4, "600 K": -110, "1000 K": -319}, "vibrational_entropy_J_per_K_mol_atoms": {"50 K": 3.3, "100 K": 9.2, "200 K": 19.8, "298 K": 27.8, "600 K": 43.7, "1000 K": 56.1}, "isochoric_heat_capacity_J_per_K_mol_atoms": {"50 K": 5.8, "100 K": 11.8, "200 K": 18.5, "298 K": 21.4, "600 K": 23.9, "1000 K": 24.6}, "isochoric_specific_heat_at_298_K_J_per_g_K": 0.56, "mean_on_site_force_constant_N_per_m": {"Cu": 68, "P": 332, "S": 165}, "rms_displacement_along_one_axis_at_298_K_Å": {"Cu": 0.138, "P": 0.106, "S": 0.121}, "rms_displacement_along_one_axis_at_0_K_Å": {"Cu": 0.055, "P": 0.049, "S": 0.056}, "rms_displacement_by_axis_at_298_K_Å": {"Cu": {"c": 0.138, "perpendicular to c": 0.138}, "P": {"c": 0.092, "perpendicular to c": 0.112}, "S": {"c": 0.114, "perpendicular to c": 0.124}}}, "ground_state": {"method": "r²SCAN", "program": "dft", "energy_above_hull_meV_per_atom": 0, "magnetic_order": "none"}, "notes_on_the_results": {"notes": ["The zone's boundary is listed only where a wave doubles the cell. The softest mode there has 50% of its kinetic energy on S, 37% on Cu and 13% on P, and moves the atoms mostly perpendicular to c."]}, "run_times": {"this_property": ["r²SCAN single point (20 atoms, 64 k-points): 19 s on 4 vCPUs (AMD EPYC).", "r²SCAN single point, 41 runs: from 11 s (20 atoms, 64 k-points) to 36 s (40 atoms, 32 k-points) on 16 vCPUs (AMD EPYC), summing to 18 min.", "r²SCAN DFPT permittivity and Born charges with their ground state (20 atoms, 36 k-points, further k-points of its own for the field's response): 27 s on 16 vCPUs (AMD EPYC).", "phonopy, phonon spectrum and thermal properties from given force constants (20 atoms): 2 s on 4 vCPUs (AMD EPYC).", "phonopy, phonon density of states from given force constants (20 atoms): 2 s on 4 vCPUs (AMD EPYC).", "phonopy, phonon dispersion from given force constants (20 atoms): 1 s on 4 vCPUs (AMD EPYC).", "Together these used 5.0 vCPU-hours."]}}